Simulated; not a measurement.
{"formula": "Y3PdO6", "space_group": "R-3", "property": "Bader charges", "method": {"name": "r²SCAN, with Bader's analysis of the density", "program": "our DFT code", "known_error": "In our tests on over 100 crystals, our DFT code's and VASP's mean charges of an element differed by 0.01 e in the median, and by about 0.3 e at most, in perchlorates, where our DFT code's match a calculation with all the electrons."}, "notes": ["Sites are numbered by element in the order of the structure's list, and are given only where an element's atoms differ by 0.05 e or more.", "A Bader charge is not an oxidation state: in a salt it's usually smaller, and in an alloy it also counts how the atoms share the space.", "Our own script averages the atoms' charges, and gives any maximum of the density on a bond between two like atoms of a non-metal or metalloid to those atoms.", "The remaining notes are on the crystal's structure and ground state.", "r²SCAN can choose the wrong magnetic order, or give one to a crystal that really has none."], "caution": "The crystal's structure or ground state is in some doubt; see the notes after the results.", "values": {"mean_charges_e": {"Y": 2.22, "Pd": 1.23, "O": -1.31}, "charges_of_unlike_sites_e": {"Pd1": 1.45, "Pd2": 1.01, "O1": -1.37, "O2": -1.26}, "mean_basin_volumes_Å3": {"Y": 12.9, "Pd": 13.7, "O": 14.8}}, "structure": {"cell": {"a": 9.504, "c": 10.855}, "sites": [["Y", "18f", 0.044, 0.268, 0.2044], ["Pd", "3a", 0, 0, 0], ["Pd", "3b", 0, 0, 0.5], ["O", "18f", 0.0286, 0.2272, 0.4039], ["O", "18f", 0.0291, 0.1804, 0.8845]], "relaxed_in": "r²SCAN", "starting_structure": "a calculated one from the Alexandria database"}, "ground_state": {"method": "r²SCAN", "program": "our DFT code", "energy_above_hull_meV_per_atom": 87, "magnetic_order": "antiferromagnetic", "kind_of_order_is_decided_in_this_method": false}, "notes_on_the_results": {"notes": ["The remaining notes are on the crystal's structure and ground state.", "The magnetic order is undecided, since the lowest states are too close to rank with confidence.", "The gap depends on the order: in r²SCAN and on the same k-points, another state, with a net moment of 1.0 μB per formula unit, has a gap that is 0.08 eV narrower.", "Without a U, the gap in r²SCAN of a compound with moments on an open d shell can be several times too narrow."]}, "run_times": {"this_property": ["Our DFT code, r²SCAN single point with Bader charges (40 atoms, 4×4×4 k-mesh, spin-polarised): 33 s on 16 vCPUs (AMD EPYC)."]}}